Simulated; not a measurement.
{"step": "Si–H + H₂O → Si–OH + H₂", "site": "a dangling bond on Si, backed by two O and one Si", "place": "1.4 Å into the amorphous SiO₂ from interface 1, Si(110) under SiO₂", "stack": "SiO₂ on Si(110)", "series": ["a molecule that takes the H off one passivated site (at H123, a dangling bond on Si, backed by two O and one Si) in a stack of SiO₂ on Si(110), by the molecule", "water at one passivated site (at H123, a dangling bond on Si, backed by two O and one Si) in a stack of SiO₂ on Si(110), by the passivant", "the step X–H + H₂O → X–OH + H₂ (X is the site's own atom), at the dangling bonds in a stack of SiO₂ on Si(110)", "X–H + H₂O → X–OH + H₂ (X is the site's own atom), at the dangling bond that H123 leaves in a stack of SiO₂ on Si(110), and in stacks of the same bonding, by the channel's share of Ge"], "model": "The clean cell has 231 atoms and is 10.9 × 11.5 Å in the plane. It repeats 19 Å of Si and 12 Å of amorphous SiO₂, with no vacuum. In the plane the Si has r²SCAN's lattice constant (a = 5.444 Å). The film is one small, fully bonded network of about 2.3 g/cm³, which stands in for the glass. The channel's atoms with one, two and three bonds to O number 10, 1 and 0 at interface 1, and 10, 0 and 0 at interface 2. The cell is one of 48 networks that were annealed by switching bonds under a model of springs, with six H atoms on chosen sorts of site. The learned potential PET-MAD relaxed the lowest, and r²SCAN chose among eight for a low energy, a clean gap, a small field in the channel and a usual density. The cell was aged until 47 anneals and pushes with PET-MAD proposed nothing that r²SCAN put 0.01 eV lower. r²SCAN then relaxed its atoms and its period. A real interface has many local structures, and this is only one.", "method": "Plane-wave PAW DFT in our DFT code, with waves that fade out about a cutoff of 510 eV and end at 561, the one k-point (¼, ¼, ¼) and 0.01 eV of Gaussian smearing. A model of springs sketched routes for this step, with its possible partners and the sides from which they meet. A learned potential followed those, and proposed 4 routes. The meta-GGA r²SCAN took a single point at each one's top, and relaxed the ends of each, with all atoms free in a fixed lattice. It ran a climbing-image nudged elastic band of five inner images on 3 of them, and the one with about the lowest top is given, with a preference for the named bonds and for low ends. The screened hybrid HSE06 then relaxed that route's ends and band again. The values in the double range-separated hybrid HISS are single points on HSE06's structures. The values in r²SCAN+rVV10 and the GGA RPBE are single points on r²SCAN's structures. The periodic images of each stage's fitted dipole are removed by this study's own model of layered dielectrics. Every functional's start, top and end were solved with a search for lower electronic states. This is one step at one site of one model, and another mechanism can be lower. The energies have no vibrations, tunnelling or temperature.", "known_errors": "Against 10 measured activation energies of H₂'s reaction with dangling bonds and of the H's loss, with zero-point terms, HSE06 was 0.35 eV off on average (16% of their size). That missed our marks, but beat predicting no change between like cases. The others' mean misses were: HISS 0.36 eV (17%), r²SCAN 0.39 eV (18%). At the Si and Ge of a channel, its barriers counted from H₂ in the gas were on average 0.33 eV too low (21%), and its energies to free an H atom 0.48 eV too high (18%). Some of the measured barriers count from H₂ dissolved in the oxide, which could move that first error by 0.1 eV (6%) either way. Those are all in Si, SiGe, SiC or SiO₂, and no other material's, passivant's or step's energy was checked. In 162 cases drawn at random, a wider search from another seed found a top over 0.1 eV lower in r²SCAN for 11, by up to 1.05 eV (65% of its barrier). In 124 cases, VASP's r²SCAN barrier on the same structures differed by 0.01 eV on average (0.9%).", "notes": ["In r²SCAN another route's end, with the products placed otherwise, lies 0.54 eV under this one's, so the barrier from there is that much higher."], "conventions": "The reaction energy is the end's less the start's. Each is this route's own local minimum, with the reactants or the products side by side, and their lowest form can lie well under it. Atoms keep their numbers in the clean stack, but for added ones and the site's own H, which follow those, and z runs across the layers. Each near atom is given in one periodic image, so a bond may cross the cell's edge. An IAO charge is an atom's charge in our DFT code's intrinsic atomic orbitals.", "bonds_in_HSE06": {"broken": ["Si122–H232", "O233–H235"], "formed": ["Si122–O233", "H232–H235"]}, "barrier_eV": {"HSE06": 1.74, "HISS": 1.89, "r²SCAN": 1.66, "r²SCAN+rVV10": 1.65, "RPBE": 1.67}, "reverse_barrier_eV": {"HSE06": 1.77, "HISS": 1.98, "r²SCAN": 1.75, "r²SCAN+rVV10": 1.74, "RPBE": 1.48}, "reaction_energy_eV": {"HSE06": -0.03, "HISS": -0.1, "r²SCAN": -0.09, "r²SCAN+rVV10": -0.09, "RPBE": 0.19}, "eV over the neutral passivated site alone and H₂O in the gas": {"start": {"HSE06": -0.23, "HISS": -0.29, "r²SCAN": -0.42, "r²SCAN+rVV10": -0.62, "RPBE": 0.19}, "top": {"HSE06": 1.51, "HISS": 1.6, "r²SCAN": 1.23, "r²SCAN+rVV10": 1.03, "RPBE": 1.86}, "end": {"HSE06": -0.26, "HISS": -0.39, "r²SCAN": -0.51, "r²SCAN+rVV10": -0.71, "RPBE": 0.38}}, "agreement_of_the_functionals": {"spread_of_the_barrier": "0.24 eV, or 14% of HSE06's barrier", "all_give_the_reaction_energy_one_sign": false}, "paths": {"HSE06": {"distance_along_it_angstrom": [0.0, 2.16, 4.38, 6.17, 7.78, 9.11, 10.5], "uncorrected_energy_eV": [0.0, 0.12, 1.74, 0.33, 0.01, 0.0, -0.03], "lengths_angstrom": {"Si122–H232": [1.47, 1.47, 1.72, 2.82, 3.24, 3.52, 3.73], "Si122–O233": [2.9, 2.89, 1.84, 1.64, 1.62, 1.62, 1.62], "H232–H235": [2.63, 2.38, 0.98, 0.74, 0.74, 0.74, 0.74], "O233–H235": [0.96, 0.97, 1.29, 2.19, 2.26, 2.17, 2.33]}}, "r²SCAN": {"distance_along_it_angstrom": [0.0, 1.37, 3.7, 5.95, 7.62, 8.94, 10.38], "uncorrected_energy_eV": [0.0, 0.15, 1.66, 0.09, -0.02, -0.04, -0.09], "lengths_angstrom": {"Si122–H232": [1.47, 1.48, 1.71, 2.99, 3.4, 3.06, 3.72], "Si122–O233": [2.85, 2.95, 1.86, 1.64, 1.63, 1.62, 1.63], "H232–H235": [2.71, 2.16, 0.98, 0.74, 0.74, 0.74, 0.74], "O233–H235": [0.97, 0.96, 1.3, 2.24, 2.16, 2.77, 2.27]}}}, "hydrogen's_vibrations_in_r²SCAN": {"moving_atoms_with_all_others_held": ["H232", "H235"], "harmonic_modes_per_cm": {"start": [465, 785, 833, 1190, 2228, 3627], "top": ["1132i", 460, 973, 1275, 1776, 1980], "end": [263, 386, 468, 530, 677, 4350]}, "zero_point_energy_to_add_eV": {"barrier": {"H": -0.165, "D": -0.117}, "reverse_barrier": {"H": -0.013, "D": -0.009}, "reaction_energy": {"H": -0.152, "D": -0.108}}}, "rates": {"about": "Estimates as (kT/h) exp(−barrier/kT), with any zero-point term above, and with no entropy or tunnelling. They are for atoms that already lie as at that end, so the supply of a reactant isn't in them. A barrier under 0.15 eV has none, nor has a path with no top between its ends, or an end that is held or that lies over a dip. The isotope ratio is from the harmonic partition functions of the modes above. An error of 0.1 eV is a factor of 18 at 125 °C, and of 6 at 400 °C.", "forward at 125 °C": {"log10_per_second": {"HSE06": -7.0, "HISS": -8.9, "r²SCAN": -6.0, "r²SCAN+rVV10": -5.9, "RPBE": -6.1}, "spread_in_decades": 3.0, "rate_over_that_with_D_for_every_moving_H": 4.5}, "forward at 400 °C": {"log10_per_second": {"HSE06": 1.4, "HISS": 0.2, "r²SCAN": 2.0, "r²SCAN+rVV10": 2.0, "RPBE": 1.9}, "spread_in_decades": 1.8, "rate_over_that_with_D_for_every_moving_H": 2.6}, "reverse at 125 °C": {"log10_per_second": {"HSE06": -9.3, "HISS": -12.0, "r²SCAN": -9.1, "r²SCAN+rVV10": -8.9, "RPBE": -5.7}, "spread_in_decades": 6.3, "rate_over_that_with_D_for_every_moving_H": 1.9}, "reverse at 400 °C": {"log10_per_second": {"HSE06": 0.0, "HISS": -1.6, "r²SCAN": 0.1, "r²SCAN+rVV10": 0.2, "RPBE": 2.2}, "spread_in_decades": 3.8, "rate_over_that_with_D_for_every_moving_H": 1.9}}, "electrons_in_HSE06": {"gap of Si, eV": 1.13, "start": {"iao_charges": {"H232": -0.15, "O233": -0.74, "H234": 0.4, "H235": 0.39, "Si122": 1.2}}, "top": {"iao_charges": {"H232": -0.14, "O233": -0.78, "H234": 0.41, "H235": 0.25, "Si122": 1.42}}, "end": {"iao_charges": {"H232": -0.04, "O233": -0.86, "H234": 0.39, "H235": 0.06, "Si122": 1.5}}}, "ends_in_HSE06": {"start": [{"atom": "H232", "bonds_angstrom": {"Si122": 1.472}}, {"atom": "O233", "bonds_angstrom": {"H234": 0.959, "H235": 0.964}, "bond_angles_degrees": [104.6]}, {"atom": "H234", "bonds_angstrom": {"O233": 0.959}}, {"atom": "H235", "bonds_angstrom": {"O233": 0.964}}, {"atom": "Si122", "bonds_angstrom": {"H232": 1.472, "O228": 1.615, "O189": 1.627, "Si113": 2.339}, "bond_angles_degrees": [103.0, 108.3, 109.1, 109.3, 111.2, 115.1]}], "end": [{"atom": "H232", "bonds_angstrom": {"H235": 0.745}}, {"atom": "O233", "bonds_angstrom": {"H234": 0.967, "Si122": 1.624}, "bond_angles_degrees": [112.6]}, {"atom": "H234", "bonds_angstrom": {"O233": 0.967}}, {"atom": "H235", "bonds_angstrom": {"H232": 0.745}}, {"atom": "Si122", "bonds_angstrom": {"O228": 1.609, "O233": 1.624, "O189": 1.624, "Si113": 2.319}, "bond_angles_degrees": [102.2, 106.2, 107.7, 111.9, 112.7, 115.1]}]}, "near_atoms_in_HSE06_angstrom": {"start": {"H235": [0.88, -1.16, 1.6], "H232": [-0.11, -0.26, -0.67], "O233": [1.5, -0.42, 1.59], "Si122": [1.22, -0.28, -1.3], "H234": [2.35, -0.81, 1.78], "O202": [-0.8, -2.04, 1.25], "O163": [-1.57, 0.65, 1.89], "O228": [2.02, 1.07, -0.9], "O189": [1.97, -1.66, -0.88], "Si130": [-1.91, -0.93, 1.74], "H129": [1.46, 1.01, 2.59], "O175": [-3.01, -1.01, 0.54], "O193": [-1.41, 1.9, -2.23], "Si113": [0.72, -0.24, -3.58], "O207": [-3.28, 1.49, -0.48], "O205": [-1.35, -2.69, -2.47], "O128": [1.73, 1.77, 3.13], "Si142": [-3.87, -0.02, -0.44], "Si118": [-0.53, 1.76, -3.62], "Si159": [-1.26, -3.61, 1.15], "Si154": [2.71, 2.49, -1.24], "Si157": [2.84, -2.91, -1.4], "O176": [-3.91, -0.54, -1.96], "Si117": [-0.44, -2.27, -3.78], "O225": [0.31, -1.1, 4.39], "O160": [4.14, 1.12, 2.22], "O178": [2.92, -1.29, 4.09], "Si150": [5.37, 0.17, 1.85], "O165": [5.0, -1.3, 2.44], "Si116": [-4.68, -0.27, -3.41], "Si131": [4.53, -1.5, 3.98], "Si106": [-1.88, -2.15, -5.6], "Si108": [-3.25, -0.22, -5.37]}, "top, those over 0.1 Å from the start": {"H235": [0.0, 0.0, 0.0], "H232": [-0.33, -0.08, -0.92], "O233": [1.08, -0.05, 0.72], "Si122": [1.36, -0.26, -1.09], "H234": [1.04, -0.91, 1.15], "O228": [2.15, 1.13, -1.14], "H129": [1.43, 1.16, 2.29], "Si113": [0.75, -0.27, -3.43], "O128": [1.72, 1.63, 3.08], "Si154": [2.79, 2.59, -1.3]}, "end, those over 0.1 Å from the start": {"H235": [-1.73, -0.37, -2.4], "H232": [-2.01, -0.32, -3.09], "O233": [-0.16, -0.31, -0.68], "Si122": [1.3, -0.27, -1.38], "H234": [-0.33, -1.14, -0.21], "O189": [2.08, -1.61, -0.87], "H129": [1.25, 1.02, 3.11], "O175": [-3.1, -0.98, 0.58], "O193": [-1.32, 2.06, -2.25], "O205": [-1.24, -2.76, -2.46], "O128": [1.66, 1.89, 3.16], "O176": [-4.11, -0.59, -1.9], "O160": [4.07, 1.1, 2.28]}}, "other_routes_in_r²SCAN": ["Its top lies 0.17 eV over the given one's.", "Its top lies 0.17 eV over the given one's."], "run_times": ["r²SCAN relaxation in our DFT code (231 atoms): 48 s on 16 vCPUs (AMD EPYC).", "r²SCAN single point with a search for lower states in our DFT code, 4 runs (231 to 234 atoms): 91 to 266 s each on 16 vCPUs (AMD EPYC, Intel Xeon).", "sketches of the reaction's routes from a model of springs: 3 s on 2 vCPUs (Intel Xeon).", "searches for saddles and their ends with a learned potential, and not DFT (234 atoms): 211 s on one shared H100.", "r²SCAN single point in our DFT code, 4 runs (234 atoms): 25 to 83 s each on 16 vCPUs (AMD EPYC).", "r²SCAN relaxation of a reaction's end in our DFT code, 8 runs (234 atoms): 82 to 257 s each on 16 vCPUs (AMD EPYC, AMD EPYC 9755, Intel Xeon, Intel Xeon 6975P-C).", "r²SCAN elastic band in our DFT code, 3 runs (234 atoms): 3,317 to 3,463 s each on 16 vCPUs (Intel Xeon).", "HSE06 relaxation in our DFT code (231 atoms): 241 s on 16 vCPUs (AMD EPYC).", "HSE06 single point with a search for lower states in our DFT code, 4 runs (231 to 234 atoms): 29 to 36 s each on one H100.", "HSE06 relaxation of a reaction's end in our DFT code, 2 runs (234 atoms): 261 to 622 s each on 16 vCPUs (AMD EPYC, Intel Xeon).", "HSE06 elastic band in our DFT code (234 atoms): 4,336 s on 32 vCPUs (AMD EPYC).", "HISS single point with a search for lower states in our DFT code, 4 runs (231 to 234 atoms): 44 to 59 s each on one H100.", "RPBE single point with a search for lower states in our DFT code, 4 runs (231 to 234 atoms): 56 to 145 s each on 16 vCPUs (AMD EPYC, Intel Xeon).", "r²SCAN+rVV10 single point with a search for lower states in our DFT code, 4 runs (231 to 234 atoms): 77 to 205 s each on 16 vCPUs (AMD EPYC, AMD EPYC 9755, Intel Xeon).", "r²SCAN displacements of hydrogen in our DFT code, 3 runs (234 atoms): 254 to 688 s each on 16 vCPUs (AMD EPYC, Intel Xeon)."]}